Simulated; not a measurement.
{"fragment": "Ni(acac)2", "formula": "NiC10H14O4", "abbreviations": {"acac": "acetylacetonate, C5H7O2"}, "face": "NiAl(110)", "about": "Part of a network of reactions for the thermal atomic layer deposition of NiAl on itself. The slab was cut from the crystal at rev-vdW-DF2's lattice (a = 2.881 Å), and is 6.2 Å thick, with its lowest 50% of atoms held and Al and Ni outermost. In rev-vdW-DF2 it had the lowest surface energy of 8 endings of 5 low-index faces that aren't polar, each in its smallest cell, at chemical potentials midway between those of the film's equilibria with its two neighbouring solids. In rev-vdW-DF2's tests of this slab with Cl, CO and an adatom, a finer k-mesh than the energies' moved an energy of adsorption by up to 0.02 eV (1.2%), a wider cell (where the site was the same) by 0.01 eV (1.1%), and more held layers by 0.04 eV (2.9%), where the percentages are of those energies' mean size.", "method": "Plane-wave PAW DFT. rev-vdW-DF2 made the structures and vibrations, from starts that learned potentials proposed, and r²SCAN+rVV10, optB88-vdW and RPBE are single points on those structures. optB88-vdW is close kin to rev-vdW-DF2, so their agreement shows little, and RPBE has no dispersion, so it binds large fragments too weakly. A star marks what is adsorbed. Each fragment is alone in its cell on a clean face, where a film that grows is crowded and rough. Energies are electronic, with no zero-point energy unless they say so. The slab is Al56Ni56, with its lowest 56 atoms held, in a cell of 1.64 nm² by 25 Å, with a dipole correction. Its k-mesh is 2×2 shifted for structures and 3×3 for energies, which are extrapolated from a Gaussian smearing of 0.2 eV. Each energy had a search for lower electronic states. rev-vdW-DF2's also tested for a magnet, and the other methods have spin only where it found one. Free molecules and solids were relaxed in rev-vdW-DF2 too, in cells and meshes of their own, and each method has one cutoff for them and the slab. Atoms count as bonded within 1.22 times the sum of their covalent radii plus 0.1 Å, and hollows of different stacking aren't told apart. Wavenumbers are with the slab held still, so by the reduced mass the stretch of a bond to one of its atoms is too low, by up to about half where that atom is much the lighter.", "search": "The learned potential PET-MAD relaxed 112 starts, which were made by bringing the free molecule down onto the face, so a form that lies behind a barrier isn't among them. It then tried 96 changes to the lowest. Another learned potential relaxed 144 more starts. DFT relaxed 4 of the proposed structures.", "known_errors": ["Against 9 binding energies of H, O and small molecules on Ru, Rh and Ir, derived from measurements, the mean absolute error was 0.33 eV (29% of the mean size) in rev-vdW-DF2, 0.49 (43%) in r²SCAN+rVV10, 0.33 (29%) in optB88-vdW and 0.29 (25%) in RPBE. In rev-vdW-DF2, all of them were too strong. RPBE's error is mostly that of NH₃ and two alkanes, which it binds too weakly or not at all. In rev-vdW-DF2, 7 differences between them of over 0.2 eV (0.61 on average) were 25% off, and 100% had the right sign. So rev-vdW-DF2 missed our pass mark (0.2 eV and 25%, with differences under 50% off and 85% right in sign). Trends between faces are barely tested. No measured case had a halogen, a precursor or a large ligand, or was on Mo or a compound.", "In all 26 whole reactions that were checked against tabulated enthalpies (of metal halides, carbonyls and RuO₄), all four methods put the way from the gaseous precursor to the film too far uphill, by a mean 1.6 to 1.9 eV a molecule (47% to 57% of the mean size). Their spread doesn't show this error, and how it's shared among the steps is unknown.", "A random 75 early fragments were searched again, about three times as hard and from another seed. In rev-vdW-DF2 that found a state over 0.1 eV lower (3% of a mean formation energy) in 6 of them, by at most 0.8 eV. The larger ones among them had had about 50 to 65 starts on PET-MAD, where later ones have 112."], "adsorption_energy_eV": {"reaction": "Ni(acac)2(g) → Ni(acac)2*", "rev-vdW-DF2": -1.77, "r²SCAN+rVV10": -2.35, "optB88-vdW": -2.03, "RPBE": 0.06, "range": "2.41 eV, 155% of their mean size (0.58 eV without RPBE)", "signs": "differ, but only by RPBE's"}, "formation_energy_eV": {"reaction": "Ni(solid) + 10 CH4(g) + 4 H2O(g) → Ni(acac)2* + 17 H2(g)", "rev-vdW-DF2": 9.38, "r²SCAN+rVV10": 10.07, "optB88-vdW": 8.75, "RPBE": 12.92, "range": "4.17 eV, 41% of their mean size (1.32 eV without RPBE)", "signs": "agree"}, "desorption": {"about": "Whole, by detailed balance with an ideal gas, assuming that every collision sticks with no barrier, on 15 sites a nm². It may react sooner. The adsorbate's atoms vibrate harmonically on a rigid slab, with imaginary modes and those under 50 cm⁻¹ raised to that, which understates the entropy of what is loosely bound.", "°C": [200, 300, 400], "rev-vdW-DF2_zero_point_change_on_adsorbing_eV": -0.06, "free_energy_of_adsorption_at_10_Pa_eV": {"rev-vdW-DF2": [-0.42, -0.14, 0.13], "r²SCAN+rVV10": [-1.0, -0.72, -0.45], "optB88-vdW": [-0.69, -0.41, -0.13]}, "log10_rate_constant_per_s": {"rev-vdW-DF2": [-0.8, 2.4, 4.6], "r²SCAN+rVV10": [-6.9, -2.7, 0.3], "optB88-vdW": [-3.6, 0.1, 2.6], "range": [6.1, 5.1, 4.3]}, "unbound_at_this_structure_or_too_weakly_bound_for_a_rate_in": ["RPBE"]}, "in_rev-vdW-DF2": {"bonded": "Ni to 2 Al and 2 Ni; O to 1 Al (×2)", "bonds_to_the_slab_Å": {"Ni1–Ni(s)": [2.56, 2.56], "Ni1–Al(s)": [2.71, 2.71], "O15–Al(s)": [1.89], "O21–Al(s)": [1.89]}, "own_bonds_Å": {"C2–C6": 1.51, "Ni1–O7": 2.01, "C6–O7": 1.26, "C6–C8": 1.43, "C8–C10": 1.38, "C10–C11": 1.49, "Ni1–O15": 2.04, "C10–O15": 1.33, "C16–C20": 1.49, "Ni1–O21": 2.04, "C20–O21": 1.33, "C20–C22": 1.38, "C22–C24": 1.43, "C24–C25": 1.51, "Ni1–O29": 2.01, "C24–O29": 1.26}, "bader_charge_e": -0.9, "bader_charges_e": {"Ni1": 0.72, "C2": 0.0, "C6": 0.84, "O7": -1.12, "C8": -0.05, "C10": 0.63, "C11": 0.01, "O15": -1.3, "C16": 0.01, "C20": 0.63, "O21": -1.3, "C22": -0.05, "C24": 0.84, "C25": 0.0, "O29": -1.12}, "work_function_eV": {"clean": 4.87, "with_it": 3.94}, "d_band_centre_of_the_bonded_atoms_when_clean_eV": -1.54, "moment_of_the_cell_μB": 1.27, "largest_move_of_a_slab_atom_Å": 0.22, "wavenumbers_cm-1": "35 47 53 56 65 69 89 99 102 112 115 128 131 134 143 170 180 184 204 210 226 244 261 287 305 394 401 432 439 515 516 526 536 613 615 651 654 778 780 913 913 925 928 992 993 997 1000 1009 1010 1012 1013 1172 1174 1230 1230 1335 1336 1338 1339 1357 1358 1401 1402 1406 1407 1421 1422 1429 1429 1506 1507 1578 1584 2862 2864 2925 2925 2980 2980 3004 3004 3041 3041 3051 3051 3098 3099", "poses_and_their_eV_above_it_on_the_structures_mesh": [["Ni to 2 Al and 2 Ni; O to 1 Al (×2)", 0.0], ["Ni to 1 Ni; O to 1 Al (×2)", 0.21], ["Ni to 1 Ni; O to 1 Al (×2)", 0.27]], "structure_Å": "Ni1 0.00 0.00 1.94; C2 2.83 2.27 4.25; H3 3.37 1.39 4.62; H4 3.43 2.71 3.44; H5 2.71 3.02 5.04; C6 1.51 1.84 3.65; O7 1.46 0.70 3.13; C8 0.41 2.76 3.70; H9 0.52 3.62 4.37; C10 -0.78 2.67 3.02; C11 -1.87 3.66 3.24; H12 -1.68 4.29 4.12; H13 -1.96 4.31 2.34; H14 -2.84 3.14 3.34; O15 -1.04 1.75 2.10; C16 1.88 -3.66 3.24; H17 2.84 -3.14 3.34; H18 1.69 -4.29 4.12; H19 1.96 -4.30 2.34; C20 0.78 -2.67 3.02; O21 1.04 -1.75 2.10; C22 -0.41 -2.76 3.71; H23 -0.51 -3.61 4.37; C24 -1.51 -1.84 3.65; C25 -2.82 -2.27 4.25; H26 -3.43 -2.72 3.44; H27 -2.70 -3.02 5.04; H28 -3.37 -1.39 4.63; O29 -1.46 -0.70 3.13; Al(s) -1.21 1.70 0.21; Al(s) 1.20 -1.70 0.21; Ni(s) 1.16 0.80 -0.20; Ni(s) -1.16 -0.80 -0.20"}, "run_times": ["a search for a fragment's poses with the learned potential PET-MAD (141 atoms): 1,424 s on 16 vCPUs (AMD EPYC).", "relaxations with a learned potential, and not DFT (141 atoms): 48 s on one shared H100.", "rev-vdW-DF2 relaxation of a slab, 5 runs (112 to 141 atoms): 39 to 943 s each on 16 vCPUs (AMD EPYC).", "rev-vdW-DF2 single point on a slab, with a search for lower electronic states, 2 runs (112 atoms): 30 to 340 s each on 16 vCPUs (AMD EPYC).", "r²SCAN+rVV10 single point on a slab, with a search for lower electronic states (112 atoms): 181 s on 16 vCPUs (AMD EPYC).", "optB88-vdW single point on a slab, with a search for lower electronic states (112 atoms): 49 s on 16 vCPUs (AMD EPYC).", "RPBE single point on a slab, with a search for lower electronic states (112 atoms): 39 s on 16 vCPUs (AMD EPYC).", "rev-vdW-DF2 single point on a slab, with a search for lower electronic states (141 atoms): 198 s on 32 vCPUs (AMD EPYC).", "rev-vdW-DF2 force constants of an adsorbate by finite differences in the DFT code, 5 runs (141 atoms): 1,683 to 2,425 s each on 16 vCPUs (AMD EPYC).", "r²SCAN+rVV10 single point on a slab, with a search for lower electronic states (141 atoms): 256 s on 32 vCPUs (AMD EPYC).", "optB88-vdW single point on a slab, with a search for lower electronic states (141 atoms): 211 s on 32 vCPUs (AMD EPYC).", "RPBE single point on a slab, with a search for lower electronic states (141 atoms): 178 s on 32 vCPUs (AMD EPYC)."]}